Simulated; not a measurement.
{"formula": "Ba2SnF8", "space_group": "C2/m", "property": "effective masses", "method": {"name": "r²SCAN without spin–orbit coupling or phonons, as the bare bands' conductivity masses, averaged over each edge's carriers at 300 K", "program": "The DFT code and BoltzTraP2 26.3.1", "known_error": "We have no test on bands as narrow as its holes', whose masses depend strongly on the functional, and whose real carriers often hop as small polarons, while in our tests the electrons' masses of 12 semiconductors were 8% off HSE06's."}, "notes": ["A carrier's mass is the harmonic mean over directions.", "The distance to the next band is the least at one k-point, among the states within 0.1 eV of the edge.", "Spin–orbit coupling on its heavy atoms can change the masses markedly.", "Values are capped at 50 mₑ. A heavier mass is only rough, and the interpolation's noise can make it far too light.", "Coordinates of k are in the reciprocal axes of the conventional cell.", "The remaining notes are on the crystal's structure and ground state.", "The gap of a halide in r²SCAN is typically 25 to 35% too narrow, by our tests."], "structure": {"cell": {"a": 10.735, "b": 8.048, "c": 4.952, "beta": 109.13}, "sites": [["Ba", "4i", 0.3363, 0, 0.6409], ["Sn", "2a", 0, 0, 0], ["F", "4i", 0.1121, 0, 0.7611], ["F", "4i", 0.4111, 0, 0.1928], ["F", "8j", 0.1197, 0.1707, 0.2442]], "relaxed_in": "r²SCAN", "starting_structure": "a calculated one from the Alexandria database"}, "values": {"electron_mass_mₑ": 0.79, "electron_masses_by_direction_mₑ": {"along b": 0.61, "at 28° from the normal to the ab plane": 0.8, "at 7° from [10−1]": 1.1}, "electron_density_of_states_mass_mₑ": 0.79, "effective_density_of_conduction_states_at_300_K_per_cm3": 1.8e+19, "conduction_bottom_at": "Γ", "distance_to_the_next_conduction_band_eV": 3.06, "hole_mass_mₑ": 3.0, "hole_masses_by_direction_mₑ": {"along c": 1.0, "normal to the bc plane": "over 50", "along b": "over 50"}, "hole_density_of_states_mass_mₑ": 12, "effective_density_of_valence_states_at_300_K_per_cm3": 1e+21, "valence_top_at": "zone-boundary point k = (0.5, 0.5, 0)", "distance_to_the_next_valence_band_eV": 0.16}, "ground_state": {"method": "r²SCAN", "program": "dft", "energy_above_hull_meV_per_atom": 35, "magnetic_order": "none"}, "notes_on_the_results": {"notes": ["The valence band comes within 0.02 eV of its top at Γ too.", "Holes, whose edge lies at the zone-boundary point k = (0.5, 0.5, 0): 1.02 mₑ along c, 500 normal to the bc plane and 9700 along b, with a harmonic mean of 3.04. Their band comes within 0.02 eV of that edge at Γ, where the gap counts as direct. Their density-of-states mass, with all bands and valleys, is 11.9 mₑ. At the edge's own wavevector, the next band lies 0.34 eV lower. Among the states within 0.1 eV of the edge, that vertical distance falls to about 0.16 eV."]}, "run_times": {"this_property": ["r²SCAN single point with band energies (11 atoms, 60 k-points, bands at 84 k-points): 23 s on 4 vCPUs (AMD EPYC).", "r²SCAN single point with band energies, 4 runs (11 atoms, 60 k-points): from 7 s to 10 s (both of those: bands at 320 k-points) on 16 vCPUs (AMD EPYC), summing to 35 s.", "BoltzTraP2, band interpolation and Boltzmann transport (11 atoms, 6 bands, 593 irreducible k-points): 8 s on 4 vCPUs (Intel Xeon).", "Together these used 11 vCPU-minutes."]}}